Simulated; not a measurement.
{"formula": "SrLaAgTe3", "space_group": "Pnma", "property": "electric field gradients and quadrupole couplings", "method": {"name": "r²SCAN+rVV10", "program": "dft", "known_error": "In our tests on 74 crystals, 83 quadrupole couplings of various elements lay typically 10% from the measured ones, and within 25% four times in five, though small ones can be far off."}, "notes": ["The gradients are for atoms at rest. Vzz is the tensor's principal value of largest size. A coupling is the size of eQVzz/h, for the isotope's tabulated quadrupole moment Q (Stone, IAEA, INDC(NDS)-0833, 2021). A site's number counts its element's sites in the structure's order.", "Spin–orbit coupling is left out, which can move the gradients at and beside Te. In our tests it moved some heavy elements' by next to nothing, and Bi's in Bi₂Se₃ by over half.", "The remaining notes are on the crystal's structure and ground state.", "r²SCAN+rVV10 puts Cu's and Ag's filled d levels too high, so such a compound's gap is typically 0.6 to 1.1 eV too narrow, and can close.", "With spin–orbit coupling a gap in r²SCAN+rVV10 is usually too narrow, so it needn't be nearer the real one than the gap without."], "caution": "The crystal's structure or ground state is in some doubt; see the notes after the results.", "structure": {"cell": {"a": 11.794, "b": 4.508, "c": 14.778}, "sites": [["Ag", "4c", 0.2365, 0.25, 0.2249], ["Sr", "4c", 0.2761, 0.25, 0.5066], ["La", "4c", 0.0185, 0.25, 0.7431], ["Te", "4c", 0.0477, 0.25, 0.1086], ["Te", "4c", 0.2647, 0.25, 0.8408], ["Te", "4c", 0.4127, 0.25, 0.0992]], "relaxed_in": "r²SCAN+rVV10", "starting_structure": "a calculated one from the Open Quantum Materials Database"}, "values": {"sites": {"Ag": {"Vzz_1e21_V_per_m2": -2.13, "asymmetry": 0.57}, "Sr": {"Vzz_1e21_V_per_m2": -2.1, "asymmetry": 0.24, "isotope": "87Sr", "quadrupole_coupling_size_MHz": 15.5, "highest_NQR_line_MHz": 2.57}, "La": {"Vzz_1e21_V_per_m2": 2.02, "asymmetry": 0.09, "Vzz_axis": "at 68° to its shortest bond (to Te)", "isotope": "139La", "quadrupole_coupling_size_MHz": 10.1, "highest_NQR_line_MHz": 2.16}, "Te1": {"Vzz_1e21_V_per_m2": 14.5, "asymmetry": 0.03}, "Te2": {"Vzz_1e21_V_per_m2": -14.6, "asymmetry": 0.45}, "Te3": {"Vzz_1e21_V_per_m2": 17.3, "asymmetry": 0.03}}}, "ground_state": {"method": "r²SCAN+rVV10", "program": "dft", "energy_above_hull_meV_per_atom": 14, "magnetic_order": "none"}, "notes_on_the_results": {"notes": ["Among the atoms of La, Vzz lies along 2 different directions.", "The remaining notes are on the crystal's structure and ground state.", "The ground state's band edges weren't searched for again with spin–orbit coupling, so its gap with that may be too wide."]}, "run_times": {"this_property": ["r²SCAN+rVV10 single point with electric field gradients (24 atoms, 60 k-points): 20 s on 16 vCPUs (AMD EPYC)."]}}